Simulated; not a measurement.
{"formula": "Fr3Mg2H7", "space_group": "I4/mmm", "property": "spin–orbit splittings at the band edges", "method": {"name": "r²SCAN with spin–orbit coupling", "program": "dft", "known_error": "In our tests on 11 semiconductors with no atom heavier than tellurium, r²SCAN's split-off energies were typically 5% under the measured ones (in Carrier and Wei, arXiv:cond-mat/0403409), while its gaps are usually too narrow, and its spin splittings have had only one test against measurement (Sakano et al., arXiv:1205.3005)."}, "notes": ["The bands, and so the gap, were made self-consistent with spin–orbit coupling, with no atom moved.", "The crystal has an inversion, which with time reversal keeps every level twofold, so no band's spins are split.", "Coordinates of k are in the reciprocal axes of the conventional cell.", "The remaining notes are on the crystal's structure and ground state.", "Nearly all the compounds of Fr from which the hull is built are copies of like elements' compounds, so a missing competing phase is likelier than usual.", "The gap in r²SCAN is typically 20 to 30% too narrow, by our tests."], "structure": {"cell": {"a": 4.337, "c": 23.854}, "sites": [["Fr", "2a", 0, 0, 0], ["Fr", "4e", 0, 0, 0.1842], ["Mg", "4e", 0, 0, 0.4101], ["H", "2b", 0, 0, 0.5], ["H", "4e", 0, 0, 0.3295], ["H", "8g", 0, 0.5, 0.0912]], "relaxed_in": "r²SCAN", "starting_structure": "a guess, made by putting other elements into another crystal's structure, with its cell estimated from like compounds, by learned potentials and a fit to DFT's volumes"}, "values": {"r²SCAN_gap_without_the_coupling_eV": 3.22, "r²SCAN_gap_with_the_coupling_eV": 3.2, "valence_top_at": "zone-boundary point k = (0.5, 0, 0.5)", "conduction_bottom_at": "zone-boundary point k = (0.5, 0.5, 0.5)", "valence_spin_splitting_meV": 0, "valence_spin_splitting_coefficient_α_eV_Å": 0, "conduction_spin_splitting_meV": 0, "conduction_spin_splitting_coefficient_α_eV_Å": 0}, "ground_state": {"method": "r²SCAN", "program": "dft", "energy_above_hull_meV_per_atom": 52, "magnetic_order": "none"}, "notes_on_the_results": {"notes": ["Without the coupling, neither edge is a threefold level that lies clear of the other bands, so no split-off energy is given."]}, "run_times": {"this_property": ["r²SCAN+SOC single point with band energies (12 atoms, 49 k-points, with a search for the band edges over many further k-points): 1.7 min on 16 vCPUs (Intel Xeon)."]}}